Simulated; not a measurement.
{"material": "amorphous Si₀.₈Al₀.₂O₁.₉ on GaN", "family": "amorphous insulators on GaN and silicon carbide", "design": {"channel": "GaN", "host": "Si", "guest": "Al", "share": 0.2, "nitrogen": 0}, "what": "one periodic stack of amorphous Si₀.₈Al₀.₂O₁.₉ and GaN(0001), with two interfaces", "formula": "Al8Ga120H18N120O85Si32", "method": "Quenched from the melt with the learned potential PET-MAD, and partly relaxed in r²SCAN with the channel's inner planes held. The barriers use this stack's line-up, HSE06 edges for the channel, and dielectric-dependent PBE0 edges for the vibrating glass. The channel is two mirrored halves, whose backs are capped with hydrogen and face each other across a gap.", "check_against_measurements": {"summary": "Barriers for holes were compared with 18 photoemission values from three groups, mostly of simple oxides on GaN. A change of insulator within one group's values was 0.63 eV off, against 1.03 eV for predicting no change, but among the metal oxides alone it was hardly better than predicting no change. Barriers for electrons failed the same check (1.6 eV off, no better than no change), and oxynitrides, the interface's own dipole and the other properties are unchecked.", "properties": {"barrier for holes": {"bar": "missed, with an error in a change of 0.63 eV, where 0.5 was allowed and predicting no change gives 1.03", "least_change_taken_as_resolved": "0.65 eV"}}, "failed": {"barrier for electrons": "an error in a change of 1.63 eV, against a bar of 0.50 and 1.60 for predicting no change"}}, "known_limit": "Against 12 measured cases on GaN and SiC, ten of this method's conduction edges were within about 0.8 eV, as often high as low. MgO's was about 3 eV too low, and that of an oxide of Al and Ti 1.5 eV too high. So a change in the barrier for electrons between insulators was no better than predicting none.", "caveats": ["By our own rule, a cell is partly crystallised if its cations' strongest Bragg peak is over half a perfect crystal's. Glassy ones have 0.15 to 0.4 of it, and some lie between.", "The hybrid's gaps of these glasses can miss those of real films by about 2 eV either way. Silica's is 9.9 eV against a measured 8.9 (Afanas'ev and Stesmans, 2000), and MgO's barriers on GaN are 2.3 eV for holes and 0.1 for electrons, against a measured 1.2 and 2.8 (Supardan and colleagues, 2019)."], "against_photoemission": "This very pair wasn't compared. In the check's SiO₂ on GaN, the barrier for holes is within 0.1 eV of the median of 2 series of measurements (whose values span 1.2 eV). This design may miss by another amount.", "quench_ps": 13.8, "partly_crystallised": false, "strongest_bragg_peak_of_the_cations": 0.272, "barriers_ev": {"electrons": 3.081, "holes": 2.743}, "r2scan_gap_at_one_k_point_ev": 1.327, "largest_force_left_ev_angstrom": 0.126, "structure_from_learned_potential": {"lattice_angstrom": [[9.567, 5.524, 0.0], [-9.567, 5.524, 0.0], [0.0, 0.0, 45.374]], "sites_fractional": [["Ga", 0.004, 0.4955, 0.6205], ["Ga", 0.1615, 0.8297, 0.6139], ["Ga", 0.9986, 0.0005, 0.6216], ["Ga", 0.1706, 0.3301, 0.6172], ["Ga", 0.3379, 0.6646, 0.6172], ["Ga", 0.3357, 0.1632, 0.6147], ["Ga", 0.5012, 0.4978, 0.6148], ["Ga", 0.6676, 0.8315, 0.6198], ["Ga", 0.5052, 0.0045, 0.6172], ["Ga", 0.6677, 0.3292, 0.619], ["Ga", 0.8287, 0.659, 0.6165], ["Ga", 0.8335, 0.1688, 0.6172], ["N", 0.1688, 0.6655, 0.6052], ["N", 0.3307, 0.9928, 0.6031], ["N", 0.1653, 0.1602, 0.6041], ["N", 0.3348, 0.4973, 0.6022], ["N", 0.5027, 0.8353, 0.605], ["N", 0.5012, 0.331, 0.6031], ["N", 0.6651, 0.6659, 0.6029], ["N", 0.8339, 0.9983, 0.6051], ["N", 0.6694, 0.1691, 0.6023], ["N", 0.8389, 0.4962, 0.6047], ["N", 0.9949, 0.8306, 0.6046], ["N", 0.0064, 0.334, 0.6042], ["Ga", 0.1664, 0.6652, 0.5611], ["Ga", 0.3338, 0.9992, 0.5601], ["Ga", 0.1653, 0.1653, 0.5611], ["Ga", 0.3332, 0.4992, 0.56], ["Ga", 0.5012, 0.834, 0.5616], ["Ga", 0.501, 0.3334, 0.5604], ["Ga", 0.6664, 0.6674, 0.5605], ["Ga", 0.8336, 0.9996, 0.5619], ["Ga", 0.6675, 0.1678, 0.5604], ["Ga", 0.8343, 0.4987, 0.5616], ["Ga", 0.9984, 0.8337, 0.5609], ["Ga", 0.0009, 0.3337, 0.5613], ["N", 0.0, 0.5, 0.547], ["N", 0.1667, 0.8333, 0.547], ["N", 0.0, 0.0, 0.547], ["N", 0.1667, 0.3333, 0.547], ["N", 0.3333, 0.6667, 0.547], ["N", 0.3333, 0.1667, 0.547], ["N", 0.5, 0.5, 0.547], ["N", 0.6667, 0.8333, 0.547], ["N", 0.5, 0.0, 0.547], ["N", 0.6667, 0.3333, 0.547], ["N", 0.8333, 0.6667, 0.547], ["N", 0.8333, 0.1667, 0.547], ["Ga", 0.0, 0.5, 0.5039], ["Ga", 0.1667, 0.8333, 0.5039], ["Ga", 0.0, 0.0, 0.5039], ["Ga", 0.1667, 0.3333, 0.5039], ["Ga", 0.3333, 0.6667, 0.5039], ["Ga", 0.3333, 0.1667, 0.5039], ["Ga", 0.5, 0.5, 0.5039], ["Ga", 0.6667, 0.8333, 0.5039], ["Ga", 0.5, 0.0, 0.5039], ["Ga", 0.6667, 0.3333, 0.5039], ["Ga", 0.8333, 0.6667, 0.5039], ["Ga", 0.8333, 0.1667, 0.5039], ["N", 0.1667, 0.6667, 0.4898], ["N", 0.3333, 1.0, 0.4898], ["N", 0.1667, 0.1667, 0.4898], ["N", 0.3333, 0.5, 0.4898], ["N", 0.5, 0.8333, 0.4898], ["N", 0.5, 0.3333, 0.4898], ["N", 0.6667, 0.6667, 0.4898], ["N", 0.8333, 1.0, 0.4898], ["N", 0.6667, 0.1667, 0.4898], ["N", 0.8333, 0.5, 0.4898], ["N", 0.0, 0.8333, 0.4898], ["N", 1.0, 0.3333, 0.4898], ["Ga", 0.1667, 0.6667, 0.4466], ["Ga", 0.3333, 1.0, 0.4466], ["Ga", 0.1667, 0.1667, 0.4466], ["Ga", 0.3333, 0.5, 0.4466], ["Ga", 0.5, 0.8333, 0.4466], ["Ga", 0.5, 0.3333, 0.4466], ["Ga", 0.6667, 0.6667, 0.4466], ["Ga", 0.8333, 1.0, 0.4466], ["Ga", 0.6667, 0.1667, 0.4466], ["Ga", 0.8333, 0.5, 0.4466], ["Ga", 0.0, 0.8333, 0.4466], ["Ga", 1.0, 0.3333, 0.4466], ["N", 0.0, 0.5, 0.4325], ["N", 0.1667, 0.8333, 0.4325], ["N", 0.0, 0.0, 0.4325], ["N", 0.1667, 0.3333, 0.4325], ["N", 0.3333, 0.6667, 0.4325], ["N", 0.3333, 0.1667, 0.4325], ["N", 0.5, 0.5, 0.4325], ["N", 0.6667, 0.8333, 0.4325], ["N", 0.5, 0.0, 0.4325], ["N", 0.6667, 0.3333, 0.4325], ["N", 0.8333, 0.6667, 0.4325], ["N", 0.8333, 0.1667, 0.4325], ["Ga", 0.0, 0.5, 0.3894], ["Ga", 0.1667, 0.8333, 0.3894], ["Ga", 0.0, 0.0, 0.3894], ["Ga", 0.1667, 0.3333, 0.3894], ["Ga", 0.3333, 0.6667, 0.3894], ["Ga", 0.3333, 0.1667, 0.3894], ["Ga", 0.5, 0.5, 0.3894], ["Ga", 0.6667, 0.8333, 0.3894], ["Ga", 0.5, 0.0, 0.3894], ["Ga", 0.6667, 0.3333, 0.3894], ["Ga", 0.8333, 0.6667, 0.3894], ["Ga", 0.8333, 0.1667, 0.3894], ["N", 0.1667, 0.6667, 0.3753], ["N", 0.3333, 1.0, 0.3753], ["N", 0.1667, 0.1667, 0.3753], ["N", 0.3333, 0.5, 0.3753], ["N", 0.5, 0.8333, 0.3753], ["N", 0.5, 0.3333, 0.3753], ["N", 0.6667, 0.6667, 0.3753], ["N", 0.8333, 1.0, 0.3753], ["N", 0.6667, 0.1667, 0.3753], ["N", 0.8333, 0.5, 0.3753], ["N", 0.0, 0.8333, 0.3753], ["N", 1.0, 0.3333, 0.3753], ["H", 0.3333, 1.0, 0.3528], ["H", 0.1667, 0.1667, 0.3528], ["H", 0.3333, 0.5, 0.3528], ["H", 0.5, 0.8333, 0.3528], ["H", 0.6667, 0.6667, 0.3528], ["H", 0.6667, 0.1667, 0.3528], ["H", 0.8333, 0.5, 0.3528], ["H", 0.0, 0.8333, 0.3528], ["H", 1.0, 0.3333, 0.3528], ["Ga", 0.0045, 0.5062, 0.0004], ["Ga", 0.1591, 0.8238, 0.9994], ["Ga", 0.0083, 0.0026, 0.9978], ["Ga", 0.1624, 0.3285, 0.0004], ["Ga", 0.3308, 0.665, 0.0001], ["Ga", 0.3339, 0.1658, 0.0003], ["Ga", 0.5008, 0.4986, 0.0006], ["Ga", 0.6623, 0.8276, 0.9967], ["Ga", 0.4975, 0.9982, 0.9975], ["Ga", 0.6702, 0.339, 0.0009], ["Ga", 0.8369, 0.6714, 0.9994], ["Ga", 0.838, 0.172, 0.002], ["N", 0.1679, 0.6647, 0.0159], ["N", 0.3305, 0.9945, 0.0127], ["N", 0.1678, 0.1657, 0.015], ["N", 0.3318, 0.4963, 0.0132], ["N", 0.5008, 0.8343, 0.0128], ["N", 0.5021, 0.3309, 0.0146], ["N", 0.6664, 0.6683, 0.0143], ["N", 0.8342, 0.0002, 0.0101], ["N", 0.6673, 0.1683, 0.0124], ["N", 0.8352, 0.5037, 0.0143], ["N", 0.9973, 0.8357, 0.015], ["N", 0.9992, 0.335, 0.0156], ["Ga", 0.1668, 0.6666, 0.0577], ["Ga", 0.3324, 0.9985, 0.0562], ["Ga", 0.1664, 0.166, 0.0572], ["Ga", 0.333, 0.4995, 0.0567], ["Ga", 0.5004, 0.8335, 0.0562], ["Ga", 0.5, 0.3329, 0.0574], ["Ga", 0.6672, 0.6674, 0.0567], ["Ga", 0.8338, 0.9988, 0.0559], ["Ga", 0.6661, 0.1666, 0.0569], ["Ga", 0.8342, 0.5014, 0.0571], ["Ga", 0.9996, 0.8336, 0.057], ["Ga", 0.0005, 0.3341, 0.0578], ["N", 0.0, 0.5, 0.0713], ["N", 0.1667, 0.8333, 0.0713], ["N", 0.0, 0.0, 0.0713], ["N", 0.1667, 0.3333, 0.0713], ["N", 0.3333, 0.6667, 0.0713], ["N", 0.3333, 0.1667, 0.0713], ["N", 0.5, 0.5, 0.0713], ["N", 0.6667, 0.8333, 0.0713], ["N", 0.5, 0.0, 0.0713], ["N", 0.6667, 0.3333, 0.0713], ["N", 0.8333, 0.6667, 0.0713], ["N", 0.8333, 0.1667, 0.0713], ["Ga", 0.0, 0.5, 0.1145], ["Ga", 0.1667, 0.8333, 0.1145], ["Ga", 0.0, 0.0, 0.1145], ["Ga", 0.1667, 0.3333, 0.1145], ["Ga", 0.3333, 0.6667, 0.1145], ["Ga", 0.3333, 0.1667, 0.1145], ["Ga", 0.5, 0.5, 0.1145], ["Ga", 0.6667, 0.8333, 0.1145], ["Ga", 0.5, 0.0, 0.1145], ["Ga", 0.6667, 0.3333, 0.1145], ["Ga", 0.8333, 0.6667, 0.1145], ["Ga", 0.8333, 0.1667, 0.1145], ["N", 0.1667, 0.6667, 0.1286], ["N", 0.3333, 1.0, 0.1286], ["N", 0.1667, 0.1667, 0.1286], ["N", 0.3333, 0.5, 0.1286], ["N", 0.5, 0.8333, 0.1286], ["N", 0.5, 0.3333, 0.1286], ["N", 0.6667, 0.6667, 0.1286], ["N", 0.8333, 1.0, 0.1286], ["N", 0.6667, 0.1667, 0.1286], ["N", 0.8333, 0.5, 0.1286], ["N", 0.0, 0.8333, 0.1286], ["N", 1.0, 0.3333, 0.1286], ["Ga", 0.1667, 0.6667, 0.1717], ["Ga", 0.3333, 1.0, 0.1717], ["Ga", 0.1667, 0.1667, 0.1717], ["Ga", 0.3333, 0.5, 0.1717], ["Ga", 0.5, 0.8333, 0.1717], ["Ga", 0.5, 0.3333, 0.1717], ["Ga", 0.6667, 0.6667, 0.1717], ["Ga", 0.8333, 1.0, 0.1717], ["Ga", 0.6667, 0.1667, 0.1717], ["Ga", 0.8333, 0.5, 0.1717], ["Ga", 0.0, 0.8333, 0.1717], ["Ga", 1.0, 0.3333, 0.1717], ["N", 0.0, 0.5, 0.1858], ["N", 0.1667, 0.8333, 0.1858], ["N", 0.0, 0.0, 0.1858], ["N", 0.1667, 0.3333, 0.1858], ["N", 0.3333, 0.6667, 0.1858], ["N", 0.3333, 0.1667, 0.1858], ["N", 0.5, 0.5, 0.1858], ["N", 0.6667, 0.8333, 0.1858], ["N", 0.5, 0.0, 0.1858], ["N", 0.6667, 0.3333, 0.1858], ["N", 0.8333, 0.6667, 0.1858], ["N", 0.8333, 0.1667, 0.1858], ["Ga", 0.0, 0.5, 0.229], ["Ga", 0.1667, 0.8333, 0.229], ["Ga", 0.0, 0.0, 0.229], ["Ga", 0.1667, 0.3333, 0.229], ["Ga", 0.3333, 0.6667, 0.229], ["Ga", 0.3333, 0.1667, 0.229], ["Ga", 0.5, 0.5, 0.229], ["Ga", 0.6667, 0.8333, 0.229], ["Ga", 0.5, 0.0, 0.229], ["Ga", 0.6667, 0.3333, 0.229], ["Ga", 0.8333, 0.6667, 0.229], ["Ga", 0.8333, 0.1667, 0.229], ["N", 0.1667, 0.6667, 0.2431], ["N", 0.3333, 1.0, 0.2431], ["N", 0.1667, 0.1667, 0.2431], ["N", 0.3333, 0.5, 0.2431], ["N", 0.5, 0.8333, 0.2431], ["N", 0.5, 0.3333, 0.2431], ["N", 0.6667, 0.6667, 0.2431], ["N", 0.8333, 1.0, 0.2431], ["N", 0.6667, 0.1667, 0.2431], ["N", 0.8333, 0.5, 0.2431], ["N", 0.0, 0.8333, 0.2431], ["N", 1.0, 0.3333, 0.2431], ["H", 0.3333, 1.0, 0.2655], ["H", 0.1667, 0.1667, 0.2655], ["H", 0.3333, 0.5, 0.2655], ["H", 0.5, 0.8333, 0.2655], ["H", 0.6667, 0.6667, 0.2655], ["H", 0.6667, 0.1667, 0.2655], ["H", 0.8333, 0.5, 0.2655], ["H", 0.0, 0.8333, 0.2655], ["H", 1.0, 0.3333, 0.2655], ["Si", 0.6666, 0.5179, 0.947], ["Al", 0.3628, 0.3037, 0.7847], ["O", 0.4493, 0.0542, 0.7931], ["O", 0.7239, 0.408, 0.7533], ["O", 0.49, 0.0839, 0.8507], ["O", 0.015, 0.9415, 0.7611], ["O", 0.4521, 0.8564, 0.8246], ["O", 0.5982, 0.1393, 0.7458], ["O", 0.6531, 0.9717, 0.9148], ["O", 0.7667, 0.6224, 0.8632], ["Si", 0.827, 0.3206, 0.8233], ["Si", 0.845, 0.376, 0.9425], ["O", 0.9725, 0.3339, 0.8155], ["O", 0.2438, 0.452, 0.9233], ["O", 0.8616, 0.2807, 0.7461], ["O", 0.011, 0.2784, 0.7024], ["O", 0.9593, 0.1405, 0.8563], ["O", 0.6422, 0.8047, 0.9568], ["O", 0.9121, 0.5234, 0.709], ["Si", 0.4393, 0.5154, 0.8317], ["O", 0.0447, 0.4943, 0.6602], ["Al", 0.13, 0.4761, 0.8291], ["O", 0.6014, 0.1662, 0.9052], ["O", 0.9311, 0.7696, 0.9086], ["O", 0.6123, 0.8689, 0.7802], ["O", 0.4691, 0.2032, 0.7011], ["Si", 0.3583, 0.4996, 0.6702], ["O", 0.2137, 0.1619, 0.7082], ["O", 0.0073, 0.6418, 0.8679], ["Si", 0.5813, 0.8354, 0.8149], ["Si", 0.2912, 0.6146, 0.928], ["O", 0.8604, 0.8257, 0.697], ["O", 0.7891, 0.6447, 0.6558], ["O", 0.1309, 0.4319, 0.7464], ["O", 0.1795, 0.1921, 0.9174], ["O", 0.5389, 0.6764, 0.8221], ["Al", 0.177, 0.1571, 0.6711], ["O", 0.2402, 0.905, 0.8249], ["O", 0.678, 0.8314, 0.6593], ["O", 0.4723, 0.4221, 0.8089], ["Si", 0.1226, 0.2927, 0.9297], ["O", 0.4124, 0.8809, 0.7433], ["O", 0.7726, 0.206, 0.9479], ["O", 0.8237, 0.2072, 0.6558], ["O", 0.1888, 0.6501, 0.7102], ["Si", 0.2044, 0.0894, 0.9389], ["O", 0.8995, 0.8846, 0.8589], ["O", 0.9383, 0.0112, 0.8069], ["Si", 0.2569, 0.5538, 0.7285], ["O", 0.3198, 0.0388, 0.7427], ["O", 0.5119, 0.5097, 0.6604], ["O", 0.8225, 0.4618, 0.8291], ["Si", 0.661, 0.5085, 0.6709], ["O", 0.6519, 0.3722, 0.6569], ["O", 0.6723, 0.5179, 0.7062], ["O", 0.4143, 0.3077, 0.7491], ["O", 0.9813, 0.2574, 0.9124], ["Si", 0.7337, 0.8646, 0.6927], ["Si", 0.998, 0.8303, 0.6836], ["Al", 0.9401, 0.2568, 0.8763], ["O", 0.3015, 0.6604, 0.9613], ["O", 0.0434, 0.7196, 0.6692], ["Al", 0.127, 0.757, 0.8051], ["O", 0.8009, 0.6569, 0.9591], ["O", 0.9793, 0.4542, 0.962], ["O", 0.0706, 0.9572, 0.6599], ["Si", 0.6097, 0.1998, 0.8709], ["O", 0.5232, 0.0789, 0.6536], ["O", 0.2505, 0.3444, 0.6558], ["Si", 0.6155, 0.4828, 0.8774], ["O", 0.6442, 0.5037, 0.9118], ["O", 0.3231, 0.1431, 0.6554], ["O", 0.6052, 0.3414, 0.8661], ["O", 0.2028, 0.9629, 0.9218], ["O", 0.5099, 0.016, 0.9573], ["O", 0.9588, 0.7248, 0.8157], ["Si", 0.0349, 0.546, 0.8907], ["Si", 0.3522, 0.1871, 0.7251], ["O", 0.354, 0.628, 0.6555], ["Si", 0.6258, 0.0825, 0.9325], ["Al", 0.5247, 0.7984, 0.7479], ["Si", 0.8965, 0.6178, 0.8421], ["O", 0.0774, 0.7421, 0.9651], ["O", 0.6142, 0.7943, 0.717], ["Si", 0.0014, 0.281, 0.7382], ["O", 0.0879, 0.2627, 0.9643], ["O", 0.5223, 0.4842, 0.9613], ["Si", 0.8786, 0.9963, 0.8396], ["O", 0.8872, 0.4429, 0.909], ["O", 0.3324, 0.1784, 0.9607], ["Si", 0.0432, 0.0761, 0.7802], ["O", 0.3754, 0.6387, 0.7513], ["O", 0.1736, 0.6359, 0.9094], ["O", 0.8575, 0.6723, 0.7474], ["O", 0.053, 0.4391, 0.8675], ["Si", 0.7287, 0.269, 0.7616], ["O", 0.7688, 0.2352, 0.8568], ["O", 0.0795, 0.8398, 0.7159], ["O", 0.8093, 0.0319, 0.6979], ["Si", 0.0446, 0.5886, 0.6867], ["Si", 0.0105, 0.8055, 0.7502], ["Si", 0.4499, 0.0292, 0.7589], ["Si", 0.4135, 0.0841, 0.6753], ["Si", 0.8307, 0.7784, 0.8858], ["O", 0.4445, 0.709, 0.9131], ["Si", 0.6057, 0.8098, 0.9229], ["O", 0.3197, 0.4922, 0.7041], ["O", 0.7072, 0.3905, 0.9557], ["O", 0.0134, 0.1381, 0.6565], ["Si", 0.7904, 0.5282, 0.729], ["O", 0.7135, 0.941, 0.835], ["O", 0.0507, 0.985, 0.9583], ["Al", 0.2525, 0.8475, 0.7231], ["O", 0.3153, 0.9312, 0.6888], ["O", 0.6944, 0.7727, 0.8991], ["O", 0.2766, 0.4611, 0.8308], ["O", 0.2012, 0.1694, 0.7908], ["Al", 0.0459, 0.8307, 0.9381], ["O", 0.7196, 0.2418, 0.7967], ["O", 0.0062, 0.1615, 0.7565], ["O", 0.4904, 0.498, 0.8646], ["Si", 0.9082, 0.1659, 0.6782], ["O", 0.132, 0.7804, 0.7641], ["O", 0.1489, 0.6197, 0.8122], ["Si", 0.4037, 0.9714, 0.8251]]}, "structure_after_r2scan": {"lattice_angstrom": [[9.567, 5.524, 0.0], [-9.567, 5.524, 0.0], [0.0, 0.0, 45.374]], "sites_fractional": [["Ga", 0.0028, 0.4974, 0.6212], ["Ga", 0.1613, 0.8313, 0.6143], ["Ga", 0.9983, 0.0017, 0.6218], ["Ga", 0.1697, 0.3323, 0.6176], ["Ga", 0.3373, 0.6667, 0.6176], ["Ga", 0.3354, 0.1652, 0.6156], ["Ga", 0.5002, 0.4994, 0.6154], ["Ga", 0.6667, 0.8331, 0.6204], ["Ga", 0.504, 0.0061, 0.6182], ["Ga", 0.6671, 0.3315, 0.6196], ["Ga", 0.827, 0.6601, 0.6172], ["Ga", 0.8326, 0.1703, 0.6179], ["N", 0.1678, 0.6667, 0.6054], ["N", 0.3303, 0.9952, 0.6034], ["N", 0.1647, 0.1622, 0.6046], ["N", 0.3342, 0.4988, 0.6025], ["N", 0.5022, 0.8373, 0.6053], ["N", 0.5004, 0.3328, 0.6033], ["N", 0.6639, 0.6676, 0.6033], ["N", 0.8337, 0.0002, 0.6056], ["N", 0.6678, 0.1703, 0.6028], ["N", 0.8379, 0.4977, 0.605], ["N", 0.9942, 0.8316, 0.6049], ["N", 0.0055, 0.3358, 0.6046], ["Ga", 0.1663, 0.6654, 0.5613], ["Ga", 0.3338, 0.9995, 0.5603], ["Ga", 0.1654, 0.1657, 0.5613], ["Ga", 0.3333, 0.4995, 0.5603], ["Ga", 0.5012, 0.8345, 0.5618], ["Ga", 0.501, 0.3337, 0.5606], ["Ga", 0.6662, 0.6676, 0.5607], ["Ga", 0.8334, 0.9999, 0.5621], ["Ga", 0.6671, 0.1678, 0.5608], ["Ga", 0.8341, 0.4989, 0.5618], ["Ga", 0.9982, 0.8336, 0.5611], ["Ga", 0.0007, 0.334, 0.5616], ["N", 0.0, 0.5, 0.547], ["N", 0.1667, 0.8333, 0.547], ["N", 0.0, 0.0, 0.547], ["N", 0.1667, 0.3333, 0.547], ["N", 0.3333, 0.6667, 0.547], ["N", 0.3333, 0.1667, 0.547], ["N", 0.5, 0.5, 0.547], ["N", 0.6667, 0.8333, 0.547], ["N", 0.5, 0.0, 0.547], ["N", 0.6667, 0.3333, 0.547], ["N", 0.8333, 0.6667, 0.547], ["N", 0.8333, 0.1667, 0.547], ["Ga", 0.0, 0.5, 0.5039], ["Ga", 0.1667, 0.8333, 0.5039], ["Ga", 0.0, 0.0, 0.5039], ["Ga", 0.1667, 0.3333, 0.5039], ["Ga", 0.3333, 0.6667, 0.5039], ["Ga", 0.3333, 0.1667, 0.5039], ["Ga", 0.5, 0.5, 0.5039], ["Ga", 0.6667, 0.8333, 0.5039], ["Ga", 0.5, 0.0, 0.5039], ["Ga", 0.6667, 0.3333, 0.5039], ["Ga", 0.8333, 0.6667, 0.5039], ["Ga", 0.8333, 0.1667, 0.5039], ["N", 0.1667, 0.6667, 0.4898], ["N", 0.3333, 1.0, 0.4898], ["N", 0.1667, 0.1667, 0.4898], ["N", 0.3333, 0.5, 0.4898], ["N", 0.5, 0.8333, 0.4898], ["N", 0.5, 0.3333, 0.4898], ["N", 0.6667, 0.6667, 0.4898], ["N", 0.8333, 1.0, 0.4898], ["N", 0.6667, 0.1667, 0.4898], ["N", 0.8333, 0.5, 0.4898], ["N", 0.0, 0.8333, 0.4898], ["N", 1.0, 0.3333, 0.4898], ["Ga", 0.1667, 0.6667, 0.4466], ["Ga", 0.3333, 1.0, 0.4466], ["Ga", 0.1667, 0.1667, 0.4466], ["Ga", 0.3333, 0.5, 0.4466], ["Ga", 0.5, 0.8333, 0.4466], ["Ga", 0.5, 0.3333, 0.4466], ["Ga", 0.6667, 0.6667, 0.4466], ["Ga", 0.8333, 1.0, 0.4466], ["Ga", 0.6667, 0.1667, 0.4466], ["Ga", 0.8333, 0.5, 0.4466], ["Ga", 0.0, 0.8333, 0.4466], ["Ga", 1.0, 0.3333, 0.4466], ["N", 0.0, 0.5, 0.4325], ["N", 0.1667, 0.8333, 0.4325], ["N", 0.0, 0.0, 0.4325], ["N", 0.1667, 0.3333, 0.4325], ["N", 0.3333, 0.6667, 0.4325], ["N", 0.3333, 0.1667, 0.4325], ["N", 0.5, 0.5, 0.4325], ["N", 0.6667, 0.8333, 0.4325], ["N", 0.5, 0.0, 0.4325], ["N", 0.6667, 0.3333, 0.4325], ["N", 0.8333, 0.6667, 0.4325], ["N", 0.8333, 0.1667, 0.4325], ["Ga", 0.0, 0.5, 0.3894], ["Ga", 0.1667, 0.8333, 0.3894], ["Ga", 0.0, 0.0, 0.3894], ["Ga", 0.1667, 0.3333, 0.3894], ["Ga", 0.3333, 0.6667, 0.3894], ["Ga", 0.3333, 0.1667, 0.3894], ["Ga", 0.5, 0.5, 0.3894], ["Ga", 0.6667, 0.8333, 0.3894], ["Ga", 0.5, 0.0, 0.3894], ["Ga", 0.6667, 0.3333, 0.3894], ["Ga", 0.8333, 0.6667, 0.3894], ["Ga", 0.8333, 0.1667, 0.3894], ["N", 0.1667, 0.6667, 0.3753], ["N", 0.3333, 1.0, 0.3753], ["N", 0.1667, 0.1667, 0.3753], ["N", 0.3333, 0.5, 0.3753], ["N", 0.5, 0.8333, 0.3753], ["N", 0.5, 0.3333, 0.3753], ["N", 0.6667, 0.6667, 0.3753], ["N", 0.8333, 1.0, 0.3753], ["N", 0.6667, 0.1667, 0.3753], ["N", 0.8333, 0.5, 0.3753], ["N", 0.0, 0.8333, 0.3753], ["N", 1.0, 0.3333, 0.3753], ["H", 0.3333, 1.0, 0.3528], ["H", 0.1667, 0.1667, 0.3528], ["H", 0.3333, 0.5, 0.3528], ["H", 0.5, 0.8333, 0.3528], ["H", 0.6667, 0.6667, 0.3528], ["H", 0.6667, 0.1667, 0.3528], ["H", 0.8333, 0.5, 0.3528], ["H", 0.0, 0.8333, 0.3528], ["H", 1.0, 0.3333, 0.3528], ["Ga", 0.0033, 0.5063, 0.0014], ["Ga", 0.1595, 0.8264, 0.9991], ["Ga", 0.0094, 0.005, 0.9978], ["Ga", 0.164, 0.3326, 0.0011], ["Ga", 0.3307, 0.668, 0.0004], ["Ga", 0.334, 0.1685, 0.0003], ["Ga", 0.4996, 0.5013, 0.0012], ["Ga", 0.6619, 0.8301, 0.997], ["Ga", 0.4973, 0.0006, 0.9982], ["Ga", 0.6695, 0.3413, 0.0013], ["Ga", 0.835, 0.6732, 0.0001], ["Ga", 0.8374, 0.1736, 0.0023], ["N", 0.167, 0.6673, 0.0159], ["N", 0.3306, 0.9974, 0.0128], ["N", 0.1679, 0.1683, 0.0151], ["N", 0.3321, 0.5001, 0.0138], ["N", 0.5007, 0.8366, 0.0132], ["N", 0.5018, 0.3335, 0.0148], ["N", 0.6656, 0.6708, 0.0147], ["N", 0.8348, 0.0021, 0.0103], ["N", 0.6675, 0.1708, 0.0128], ["N", 0.8344, 0.5056, 0.0147], ["N", 0.9977, 0.8377, 0.0148], ["N", 0.9991, 0.3362, 0.0158], ["Ga", 0.1668, 0.6672, 0.0577], ["Ga", 0.3324, 0.9989, 0.0562], ["Ga", 0.1665, 0.1662, 0.0572], ["Ga", 0.3331, 0.5001, 0.0569], ["Ga", 0.5003, 0.8338, 0.0563], ["Ga", 0.4999, 0.3331, 0.0574], ["Ga", 0.667, 0.6678, 0.0569], ["Ga", 0.8339, 0.999, 0.0559], ["Ga", 0.666, 0.1669, 0.0569], ["Ga", 0.8339, 0.5015, 0.0573], ["Ga", 0.9997, 0.8339, 0.0569], ["Ga", 0.0003, 0.3342, 0.058], ["N", 0.0, 0.5, 0.0713], ["N", 0.1667, 0.8333, 0.0713], ["N", 0.0, 0.0, 0.0713], ["N", 0.1667, 0.3333, 0.0713], ["N", 0.3333, 0.6667, 0.0713], ["N", 0.3333, 0.1667, 0.0713], ["N", 0.5, 0.5, 0.0713], ["N", 0.6667, 0.8333, 0.0713], ["N", 0.5, 0.0, 0.0713], ["N", 0.6667, 0.3333, 0.0713], ["N", 0.8333, 0.6667, 0.0713], ["N", 0.8333, 0.1667, 0.0713], ["Ga", 0.0, 0.5, 0.1145], ["Ga", 0.1667, 0.8333, 0.1145], ["Ga", 0.0, 0.0, 0.1145], ["Ga", 0.1667, 0.3333, 0.1145], ["Ga", 0.3333, 0.6667, 0.1145], ["Ga", 0.3333, 0.1667, 0.1145], ["Ga", 0.5, 0.5, 0.1145], ["Ga", 0.6667, 0.8333, 0.1145], ["Ga", 0.5, 0.0, 0.1145], ["Ga", 0.6667, 0.3333, 0.1145], ["Ga", 0.8333, 0.6667, 0.1145], ["Ga", 0.8333, 0.1667, 0.1145], ["N", 0.1667, 0.6667, 0.1286], ["N", 0.3333, 1.0, 0.1286], ["N", 0.1667, 0.1667, 0.1286], ["N", 0.3333, 0.5, 0.1286], ["N", 0.5, 0.8333, 0.1286], ["N", 0.5, 0.3333, 0.1286], ["N", 0.6667, 0.6667, 0.1286], ["N", 0.8333, 1.0, 0.1286], ["N", 0.6667, 0.1667, 0.1286], ["N", 0.8333, 0.5, 0.1286], ["N", 0.0, 0.8333, 0.1286], ["N", 1.0, 0.3333, 0.1286], ["Ga", 0.1667, 0.6667, 0.1717], ["Ga", 0.3333, 1.0, 0.1717], ["Ga", 0.1667, 0.1667, 0.1717], ["Ga", 0.3333, 0.5, 0.1717], ["Ga", 0.5, 0.8333, 0.1717], ["Ga", 0.5, 0.3333, 0.1717], ["Ga", 0.6667, 0.6667, 0.1717], ["Ga", 0.8333, 1.0, 0.1717], ["Ga", 0.6667, 0.1667, 0.1717], ["Ga", 0.8333, 0.5, 0.1717], ["Ga", 0.0, 0.8333, 0.1717], ["Ga", 1.0, 0.3333, 0.1717], ["N", 0.0, 0.5, 0.1858], ["N", 0.1667, 0.8333, 0.1858], ["N", 0.0, 0.0, 0.1858], ["N", 0.1667, 0.3333, 0.1858], ["N", 0.3333, 0.6667, 0.1858], ["N", 0.3333, 0.1667, 0.1858], ["N", 0.5, 0.5, 0.1858], ["N", 0.6667, 0.8333, 0.1858], ["N", 0.5, 0.0, 0.1858], ["N", 0.6667, 0.3333, 0.1858], ["N", 0.8333, 0.6667, 0.1858], ["N", 0.8333, 0.1667, 0.1858], ["Ga", 0.0, 0.5, 0.229], ["Ga", 0.1667, 0.8333, 0.229], ["Ga", 0.0, 0.0, 0.229], ["Ga", 0.1667, 0.3333, 0.229], ["Ga", 0.3333, 0.6667, 0.229], ["Ga", 0.3333, 0.1667, 0.229], ["Ga", 0.5, 0.5, 0.229], ["Ga", 0.6667, 0.8333, 0.229], ["Ga", 0.5, 0.0, 0.229], ["Ga", 0.6667, 0.3333, 0.229], ["Ga", 0.8333, 0.6667, 0.229], ["Ga", 0.8333, 0.1667, 0.229], ["N", 0.1667, 0.6667, 0.2431], ["N", 0.3333, 1.0, 0.2431], ["N", 0.1667, 0.1667, 0.2431], ["N", 0.3333, 0.5, 0.2431], ["N", 0.5, 0.8333, 0.2431], ["N", 0.5, 0.3333, 0.2431], ["N", 0.6667, 0.6667, 0.2431], ["N", 0.8333, 1.0, 0.2431], ["N", 0.6667, 0.1667, 0.2431], ["N", 0.8333, 0.5, 0.2431], ["N", 0.0, 0.8333, 0.2431], ["N", 1.0, 0.3333, 0.2431], ["H", 0.3333, 1.0, 0.2655], ["H", 0.1667, 0.1667, 0.2655], ["H", 0.3333, 0.5, 0.2655], ["H", 0.5, 0.8333, 0.2655], ["H", 0.6667, 0.6667, 0.2655], ["H", 0.6667, 0.1667, 0.2655], ["H", 0.8333, 0.5, 0.2655], ["H", 0.0, 0.8333, 0.2655], ["H", 1.0, 0.3333, 0.2655], ["Si", 0.6632, 0.5233, 0.9478], ["Al", 0.3562, 0.3081, 0.7855], ["O", 0.441, 0.0512, 0.7947], ["O", 0.7181, 0.414, 0.7548], ["O", 0.4824, 0.0854, 0.8522], ["O", 0.0026, 0.9392, 0.7648], ["O", 0.4429, 0.8553, 0.827], ["O", 0.5961, 0.1453, 0.7482], ["O", 0.6614, 0.9863, 0.9155], ["O", 0.762, 0.6278, 0.8644], ["Si", 0.8187, 0.3254, 0.8256], ["Si", 0.8429, 0.3853, 0.9431], ["O", 0.9623, 0.3331, 0.8184], ["O", 0.249, 0.4683, 0.9216], ["O", 0.8627, 0.2915, 0.7512], ["O", 0.9967, 0.2857, 0.7038], ["O", 0.9414, 0.1367, 0.8606], ["O", 0.6396, 0.8114, 0.9571], ["O", 0.9069, 0.5242, 0.7105], ["Si", 0.4318, 0.5187, 0.833], ["O", 0.0386, 0.4994, 0.6611], ["Al", 0.1217, 0.4793, 0.8302], ["O", 0.5919, 0.1715, 0.9067], ["O", 0.928, 0.7792, 0.9097], ["O", 0.603, 0.8741, 0.7815], ["O", 0.4666, 0.205, 0.7023], ["Si", 0.3543, 0.5026, 0.6707], ["O", 0.2124, 0.1678, 0.709], ["O", 0.0043, 0.6536, 0.8687], ["Si", 0.5723, 0.8369, 0.8161], ["Si", 0.2912, 0.6286, 0.9279], ["O", 0.8555, 0.8288, 0.6972], ["O", 0.7828, 0.642, 0.6561], ["O", 0.1305, 0.4342, 0.7475], ["O", 0.186, 0.2098, 0.9173], ["O", 0.5322, 0.6778, 0.8223], ["Al", 0.1747, 0.1611, 0.6719], ["O", 0.2315, 0.9042, 0.827], ["O", 0.6714, 0.8335, 0.6601], ["O", 0.4615, 0.421, 0.8109], ["Si", 0.1293, 0.3104, 0.9296], ["O", 0.4084, 0.8865, 0.7442], ["O", 0.7707, 0.2153, 0.9484], ["O", 0.8197, 0.2094, 0.6562], ["O", 0.1815, 0.6523, 0.7113], ["Si", 0.2081, 0.1044, 0.9384], ["O", 0.8944, 0.8873, 0.8588], ["O", 0.9331, 0.0299, 0.8086], ["Si", 0.2525, 0.5579, 0.7291], ["O", 0.317, 0.0451, 0.7444], ["O", 0.5068, 0.5096, 0.6611], ["O", 0.8169, 0.4675, 0.8316], ["Si", 0.6554, 0.5071, 0.6714], ["O", 0.6453, 0.3695, 0.6576], ["O", 0.6661, 0.5177, 0.7068], ["O", 0.4109, 0.3128, 0.7502], ["O", 0.984, 0.2735, 0.9138], ["Si", 0.729, 0.8683, 0.6934], ["Si", 0.9973, 0.839, 0.6851], ["Al", 0.935, 0.2659, 0.878], ["O", 0.2984, 0.6624, 0.9618], ["O", 0.0373, 0.7244, 0.6715], ["Al", 0.1201, 0.7599, 0.806], ["O", 0.7979, 0.66, 0.9603], ["O", 0.9763, 0.4637, 0.9628], ["O", 0.0701, 0.9632, 0.6608], ["Si", 0.6, 0.2039, 0.8723], ["O", 0.5168, 0.0731, 0.6551], ["O", 0.2463, 0.3475, 0.6565], ["Si", 0.6095, 0.4889, 0.8784], ["O", 0.6422, 0.5107, 0.9125], ["O", 0.3228, 0.148, 0.6562], ["O", 0.594, 0.3447, 0.8675], ["O", 0.206, 0.9805, 0.9199], ["O", 0.5103, 0.0185, 0.958], ["O", 0.9518, 0.7285, 0.816], ["Si", 0.0314, 0.5569, 0.8915], ["Si", 0.3498, 0.1918, 0.7261], ["O", 0.3506, 0.6311, 0.6561], ["Si", 0.6247, 0.0908, 0.9331], ["Al", 0.5203, 0.8038, 0.7487], ["Si", 0.8917, 0.6254, 0.8431], ["O", 0.0887, 0.7602, 0.9635], ["O", 0.6128, 0.7991, 0.7184], ["Si", 0.9955, 0.2864, 0.7397], ["O", 0.1004, 0.2818, 0.9642], ["O", 0.5185, 0.4897, 0.9619], ["Si", 0.8691, 0.0009, 0.8412], ["O", 0.8842, 0.4545, 0.9098], ["O", 0.3351, 0.1851, 0.9609], ["Si", 0.0352, 0.0814, 0.7813], ["O", 0.3708, 0.6443, 0.7518], ["O", 0.17, 0.6478, 0.9102], ["O", 0.8526, 0.6765, 0.7477], ["O", 0.0466, 0.448, 0.8685], ["Si", 0.7239, 0.2767, 0.7642], ["O", 0.7604, 0.2415, 0.8589], ["O", 0.076, 0.8515, 0.7177], ["O", 0.8051, 0.0354, 0.6988], ["Si", 0.0384, 0.5918, 0.688], ["Si", 0.0042, 0.81, 0.7517], ["Si", 0.4467, 0.0335, 0.7605], ["Si", 0.4098, 0.086, 0.6764], ["Si", 0.8277, 0.7854, 0.8864], ["O", 0.4437, 0.7308, 0.9134], ["Si", 0.6062, 0.8223, 0.9233], ["O", 0.3156, 0.4961, 0.7046], ["O", 0.7035, 0.3958, 0.9566], ["O", 0.0107, 0.1425, 0.6585], ["Si", 0.7845, 0.5311, 0.7298], ["O", 0.7033, 0.9406, 0.8366], ["O", 0.0556, 0.9979, 0.9579], ["Al", 0.2469, 0.8541, 0.7251], ["O", 0.308, 0.9352, 0.6904], ["O", 0.6916, 0.7794, 0.8999], ["O", 0.2692, 0.4668, 0.8329], ["O", 0.1939, 0.1756, 0.7914], ["Al", 0.0549, 0.8474, 0.9369], ["O", 0.7083, 0.2495, 0.7993], ["O", 0.9998, 0.1616, 0.7559], ["O", 0.4849, 0.5067, 0.8661], ["Si", 0.9036, 0.1701, 0.6792], ["O", 0.1277, 0.7859, 0.7649], ["O", 0.1353, 0.6184, 0.8125], ["Si", 0.3953, 0.9709, 0.827]]}, "definitions": "The barrier for holes is the channel's valence edge less the insulator's, and that for electrons is the insulator's conduction edge less the channel's. By our own rule, the glass's valence edge passes over one filled level for every 20 anions, which in oxides usually puts it 0.2 to 0.7 eV under the highest, and with nitrogen can put it further. Its conduction edge passes over up to as many empty levels that are spread over fewer than ten atoms.", "run_times": ["r²SCAN and HSE06 on the channel's crystal (4 atoms): 11 s on 16 vCPUs (Intel Xeon).", "melt, quench and vibrations of the glass with PET-MAD, 6 runs (116 atoms): 2,184 to 2,346 s each on 4 vCPUs (AMD EPYC).", "r²SCAN relaxation of the glass in the DFT code, 6 runs (116 atoms): 107 to 225 s each on 16 vCPUs (AMD EPYC, Intel Xeon).", "levels of the glass in the DFT code, once with HSE06 and twice with dielectric-dependent PBE0, 6 runs (116 atoms): 189 to 423 s each on 16 vCPUs (AMD EPYC).", "melt and quench of the insulator on the channel with PET-MAD, 10 runs (293 atoms): 692 to 1,812 s each on 16 vCPUs (AMD EPYC, Intel Xeon).", "r²SCAN relaxation of the stack in the DFT code, 10 runs (383 atoms): 244 to 848 s each on 16 vCPUs (AMD EPYC, Intel Xeon)."]}